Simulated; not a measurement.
{"formula": "BiZrTaO6", "space_group": "P-31c", "property": "spin–orbit splittings at the band edges", "method": {"name": "r²SCAN with spin–orbit coupling", "program": "dft", "known_error": "In our tests on 11 semiconductors with no atom heavier than tellurium, r²SCAN's split-off energies were typically 5% under the measured ones (in Carrier and Wei, arXiv:cond-mat/0403409), while its gaps are usually too narrow, and its spin splittings have had only one test against measurement (Sakano et al., arXiv:1205.3005)."}, "notes": ["The bands, and so the gap, were made self-consistent with spin–orbit coupling, with no atom moved.", "The crystal has an inversion, which with time reversal keeps every level twofold, so no band's spins are split.", "Coordinates of k are in the reciprocal axes of the conventional cell.", "The remaining notes are on the crystal's structure and ground state.", "With spin–orbit coupling a gap in r²SCAN is usually too narrow, so it needn't be nearer the real one than the gap without."], "structure": {"cell": {"a": 5.421, "c": 9.769}, "sites": [["Bi", "2b", 0, 0, 0], ["Zr", "2c", "1/3", "2/3", 0.25], ["Ta", "2d", "2/3", "1/3", 0.25], ["O", "12i", 0.0146, 0.3706, 0.639]], "relaxed_in": "r²SCAN", "starting_structure": "a calculated one from the Alexandria database"}, "values": {"r²SCAN_gap_without_the_coupling_eV": 2.78, "r²SCAN_gap_with_the_coupling_eV": 2.23, "valence_top_at": "Γ", "conduction_bottom_at": "near k = (0.34, 0.33, 0.49)", "valence_spin_splitting_meV": 0, "valence_spin_splitting_coefficient_α_eV_Å": 0, "conduction_spin_splitting_meV": 0, "conduction_spin_splitting_coefficient_α_eV_Å": 0}, "ground_state": {"method": "r²SCAN", "program": "dft", "energy_above_hull_meV_per_atom": 77, "magnetic_order": "none"}, "notes_on_the_results": {"notes": ["Without the coupling, neither edge is a threefold level that lies clear of the other bands, so no split-off energy is given.", "The remaining notes are on the crystal's structure and ground state.", "Without spin–orbit coupling, a wide gap in r²SCAN of an oxide of Bi is typically within about 10% of the measured edge of absorption."]}, "run_times": {"this_property": ["r²SCAN+SOC single point with band energies (18 atoms, 48 k-points, with a search for the band edges over many further k-points): 18 s on 16 vCPUs (AMD EPYC)."]}}